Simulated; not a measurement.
{"formula": "In2TeSe2", "space_group": "C2/m", "property": "orbital make-up of the electronic states", "method": {"name": "r²SCAN+rVV10, with Löwdin's projections of the states", "program": "our DFT code", "known_error": "In our tests on 61 crystals, our DFT code and VASP agreed within 0.05 eV on a centre and 1 point on a share nine times in ten, but another choice of orbitals often changes a share by 10 to 60% of itself, and typically moves a centre by 0.1 eV, or by 0.3 for an early metal's d and 0.7 for a metal's p."}, "notes": ["Our DFT code projects the states on free atoms' orbitals, made orthogonal by Löwdin's method, and our own script averages over energy, so counts and shares are approximate.", "A shell's centre is the mean energy of the middle 80% of its filled states, over all its element's atoms, and its marks are the means around their 10% and 90% points. Its count includes its share of the bonds, so a formally empty shell has one too.", "Energies are from the valence-band top, and states are counted down to −17 eV. A shell may have gaps between its marks, so its centre is a mean and needn't be a level. Weight in a distant band can pull a mark far out, and the centre too.", "The shares of the highest filled and the lowest empty state are means over any states that are degenerate with them. Those within 0.3 eV can differ, since a flatter band nearby can outweigh that state.", "The rest of the states lies in shells that aren't named, such as most elements' outer s, or in no orbital, as between the atoms.", "These states are calculated without spin–orbit coupling, which would split In 5p, Se 4p and Te 5p.", "The remaining notes are on the crystal's structure and ground state.", "Without spin–orbit coupling, a narrow gap in r²SCAN+rVV10 of a compound of Sb, Te, Hg or Tl can be too wide as well as too narrow."], "caution": "The crystal's structure or ground state is in some doubt; see the notes after the results.", "structure": {"cell": {"a": 20.822, "b": 4.094, "c": 6.855, "beta": 93.17}, "sites": [["In", "4i", 0.1149, 0, 0.4701], ["In", "4i", 0.3468, 0, 0.9632], ["Te", "4i", 0.2291, 0, 0.2601], ["Se", "4i", 0.0944, 0, 0.8339], ["Se", "4i", 0.4425, 0, 0.7037]], "relaxed_in": "r²SCAN+rVV10", "starting_structure": "a calculated one from the Alexandria database"}, "values": {"filled_shells": {"In 5s": {"electrons_per_atom": 1.1, "centre_eV": -6.03, "lower_mark_eV": -11.5, "upper_mark_eV": -3.6}, "In 5p": {"electrons_per_atom": 1.6, "centre_eV": null, "lower_mark_eV": null, "upper_mark_eV": -1.8}, "Te 5s": {"electrons_per_atom": 1.7, "centre_eV": -10.76, "lower_mark_eV": -11.8, "upper_mark_eV": -6.6}, "Te 5p": {"electrons_per_atom": 4.3, "centre_eV": -2.27, "lower_mark_eV": -5.2, "upper_mark_eV": -0.6}, "Se 4p": {"electrons_per_atom": 4.5, "centre_eV": -2.68, "lower_mark_eV": -5.5, "upper_mark_eV": -1.1}}, "shares_within_0.3_eV_of_the_valence_band_top_percent": {"Te 5p": 80, "Se 4p": 13, "In 5p": 4, "In 5s": 1, "the rest": 2}, "shares_within_0.3_eV_of_the_conduction_band_bottom_percent": {"In 5s": 38, "Se 4p": 23, "Te 5p": 18, "In 5p": 12, "Te 5s": 1, "the rest": 6}, "shares_of_the_highest_filled_state_percent": {"Te 5p": 87, "Se 4p": 8, "In 5p": 3, "the rest": 2}, "shares_of_the_lowest_empty_state_percent": {"In 5s": 48, "Se 4p": 23, "Te 5p": 7, "In 5p": 6, "Te 5s": 2, "the rest": 14}}, "ground_state": {"method": "r²SCAN+rVV10", "program": "our DFT code", "energy_above_hull_meV_per_atom": 43, "magnetic_order": "none"}, "notes_on_the_results": {"notes": ["Part of In 5p lies far down, among the s bands, which pull its lower mark down to −12.9 eV, and can pull its centre too, which comes out at −5.33 eV, so neither is given as a value.", "The remaining notes are on the crystal's structure and ground state.", "Another structure of this formula, one built by analogy with a form of Ga₂TeSe₂, in space group I4_1md, lies 34 meV per atom below the crystal."]}, "run_times": {"this_property": ["Our DFT code, r²SCAN+rVV10 single point with density of states (10 atoms, 245 k-points, 1,568-point k-mesh for the density of states): 55 s on 16 vCPUs (AMD EPYC)."]}}